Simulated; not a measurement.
{"material": "amorphous ZrO₂ on Si₃Ge", "family": "amorphous insulators on silicon, germanium and other cubic channels", "design": {"channel": "Si3Ge", "host": "Zr", "guest": null, "share": 0.2, "nitrogen": 0}, "what": "one periodic stack of amorphous ZrO₂ and Si₃Ge(001), with two interfaces", "formula": "Zr38Ge24O92Si64", "method": "A stack is periodic, with two abrupt interfaces on Si₃Ge(001), and has no native oxide, interlayer, hydrogen or fixed charge. The insulator has just enough extra anions to take the electrons of the faces' cut bonds. The channel is an unstrained, ordered cell of eight atoms, and not a random alloy. The insulator was melted and quenched between the faces by the learned potential PET-MAD, with every mass set to 25 u, under restraints that keep the channel whole, its back bonds free of anions, the anions apart and the film unpolarised. Then r²SCAN relaxed it for up to about eight steps at one k-point, with the channel's inner planes held, and lined up the two sides by the potentials at their atoms. The insulator's edges are medians over 6 cells of the glass alone, which PET-MAD quenched and r²SCAN relaxed. They are from PBE0 with 1/ε∞ of exact exchange, in one snapshot of PET-MAD's zero-point and 300 K vibrations. The channel's edges are HSE06's at r²SCAN's lattice, with the valence edge raised as spin–orbit coupling raises r²SCAN's. The code is our DFT code, but for the channel's lattice and spin–orbit shift and the glass's ε∞, which are VASP's.", "check_against_measurements": {"summary": "This method failed its check, against internal photoemission from one group on 12 channels and photoemission from seven groups on silicon. Between channels, a change in the insulator's conduction edge over the channel's valence edge was 0.68 eV off (root mean square), where 0.5 was allowed and predicting no change gives 0.70. A change of insulator was 0.69 eV off for electrons, against 0.64, and 0.87 for holes, against 0.92. Without silica, both were about twice as far off as predicting no change. Against internal photoemission, the conduction edges of insulators other than silica lay 0.5 eV too low on silicon, on average, and 0.5 eV too high on germanium. Barriers for holes were 0.7 eV too high on average, and Al₂O₃'s and HfO₂'s on silicon 0.9 to 2.3 eV too high. Nine of the alloy channels weren't compared, SiGe among them. The channel's gap, which the barrier for electrons subtracts, is unchecked, as are the density, the permittivity and the bonds.", "properties": {}}, "caveats": ["The potential feels no long-range field, and it sets where the ions near the interface end up, and so the interface's dipole. Melting eight pairs again in r²SCAN moved their mean barriers by up to 0.7 eV, and the standard errors leave that out.", "A stack has a gap if r²SCAN gives it over 0.3 eV at its one k-point. The others are averaged in, and the mean is unsound if they are the majority.", "By our own rule, a cell is partly crystallised if its cations' strongest Bragg peak is over half a perfect crystal's. Glassy ones have 0.15 to 0.4 of it, and some lie between.", "The hybrid's gaps of these glasses can miss those of real films by about 2 eV either way. Silica's is 9.9 eV against a measured 8.9 (Afanas'ev and Stesmans, 2000)."], "against_photoemission": "This very pair wasn't compared. In the check's ZrO₂ on Si, the insulator's conduction edge over the channel's valence edge is 0.57 eV below the median of 3 series of measurements (whose values span 1.0 eV), and the barrier for holes is 0.30 eV above the median of 3 series of measurements (whose values span 0.6 eV). This design may miss by another amount.", "this_stack": {"electron_barrier_ev": null, "hole_barrier_ev": null, "r2scan_gap_at_one_k_point_ev": 1.183}, "mean_of_all_stacks": {"electron_barrier_ev": null, "hole_barrier_ev": null, "percent_with_a_gap": 100.0}, "partly_crystallised": false, "strongest_bragg_peak_of_the_cations": 0.408, "mean_atom_of_the_channel_faces": {"bonds_to_insulator_anions": 2.062, "bonds_to_insulator_cations": 0.0, "bonds_along_the_face": 0.0, "share_with_under_four_bonds": 0.0}, "largest_force_left_ev_angstrom": 0.123, "quench_ps": 13.8, "structure_from_learned_potential": {"lattice_angstrom": [[10.99, 0.0, 0.0], [0.0, 10.99, 0.0], [0.0, 0.0, 30.557]], "sites_fractional": [["Si", 0.0181, 0.0207, 0.4518], ["Si", 0.2329, 0.2161, 0.448], ["Si", 0.0174, 0.529, 0.4499], ["Si", 0.224, 0.7438, 0.449], ["Si", 0.5157, 0.0435, 0.4507], ["Si", 0.7336, 0.2351, 0.4502], ["Si", 0.5308, 0.5222, 0.4506], ["Si", 0.725, 0.7392, 0.4549], ["Ge", 0.1203, 0.3712, 0.409], ["Si", 0.3792, 0.1329, 0.4009], ["Ge", 0.1166, 0.8793, 0.4036], ["Si", 0.3787, 0.6316, 0.4098], ["Ge", 0.6274, 0.3766, 0.4048], ["Si", 0.877, 0.1279, 0.407], ["Ge", 0.6173, 0.8814, 0.4101], ["Si", 0.8721, 0.6362, 0.4077], ["Si", 0.9975, 0.2508, 0.3605], ["Ge", 0.2529, 0.0001, 0.3589], ["Si", 0.9964, 0.7496, 0.3594], ["Ge", 0.253, 0.5008, 0.3628], ["Si", 0.5025, 0.2562, 0.3581], ["Ge", 0.7517, 0.9987, 0.3617], ["Si", 0.4983, 0.7533, 0.3618], ["Ge", 0.7555, 0.5038, 0.3603], ["Si", 0.1236, 0.1264, 0.3147], ["Si", 0.3764, 0.3736, 0.3147], ["Si", 0.1236, 0.6264, 0.3147], ["Si", 0.3764, 0.8736, 0.3147], ["Si", 0.6236, 0.1264, 0.3147], ["Si", 0.8764, 0.3736, 0.3147], ["Si", 0.6236, 0.6264, 0.3147], ["Si", 0.8764, 0.8736, 0.3147], ["Si", 0.9986, 0.0014, 0.2707], ["Si", 0.2514, 0.2486, 0.2707], ["Si", 0.9986, 0.5014, 0.2707], ["Si", 0.2514, 0.7486, 0.2707], ["Si", 0.4986, 0.0014, 0.2707], ["Si", 0.7514, 0.2486, 0.2707], ["Si", 0.4986, 0.5014, 0.2707], ["Si", 0.7514, 0.7486, 0.2707], ["Ge", 0.1236, 0.3736, 0.2258], ["Si", 0.3764, 0.1264, 0.2258], ["Ge", 0.1236, 0.8736, 0.2258], ["Si", 0.3764, 0.6264, 0.2258], ["Ge", 0.6236, 0.3736, 0.2258], ["Si", 0.8764, 0.1264, 0.2258], ["Ge", 0.6236, 0.8736, 0.2258], ["Si", 0.8764, 0.6264, 0.2258], ["Si", 0.9986, 0.2486, 0.1798], ["Ge", 0.2514, 0.0014, 0.1798], ["Si", 0.9986, 0.7486, 0.1798], ["Ge", 0.2514, 0.5014, 0.1798], ["Si", 0.4986, 0.2486, 0.1798], ["Ge", 0.7514, 0.0014, 0.1798], ["Si", 0.4986, 0.7486, 0.1798], ["Ge", 0.7514, 0.5014, 0.1798], ["Si", 0.1236, 0.1264, 0.1349], ["Si", 0.3764, 0.3736, 0.1349], ["Si", 0.1236, 0.6264, 0.1349], ["Si", 0.3764, 0.8736, 0.1349], ["Si", 0.6236, 0.1264, 0.1349], ["Si", 0.8764, 0.3736, 0.1349], ["Si", 0.6236, 0.6264, 0.1349], ["Si", 0.8764, 0.8736, 0.1349], ["Si", 0.9978, 0.0019, 0.0901], ["Si", 0.2502, 0.2537, 0.0879], ["Si", 0.9989, 0.5003, 0.0879], ["Si", 0.244, 0.7571, 0.0911], ["Si", 0.4954, 0.0051, 0.0886], ["Si", 0.7547, 0.2495, 0.0931], ["Si", 0.4994, 0.4986, 0.0936], ["Si", 0.7532, 0.752, 0.0887], ["Ge", 0.1208, 0.3717, 0.0391], ["Si", 0.3799, 0.1382, 0.0413], ["Ge", 0.1194, 0.8803, 0.0423], ["Si", 0.3734, 0.6263, 0.0533], ["Ge", 0.6141, 0.3609, 0.0505], ["Si", 0.8849, 0.1398, 0.0473], ["Ge", 0.6268, 0.883, 0.0435], ["Si", 0.8813, 0.6315, 0.042], ["Si", 0.0063, 0.236, 0.9921], ["Ge", 0.2241, 0.0332, 0.9953], ["Si", 0.0281, 0.731, 0.9961], ["Ge", 0.2477, 0.5242, 0.999], ["Si", 0.5001, 0.2234, 0.984], ["Ge", 0.7385, 0.0449, 0.0016], ["Si", 0.5058, 0.7319, 0.0096], ["Ge", 0.7244, 0.5107, 0.0058], ["O", 0.2428, 0.494, 0.5292], ["Zr", 0.4533, 0.9646, 0.8031], ["Zr", 0.5055, 0.0137, 0.6744], ["O", 0.4492, 0.9751, 0.737], ["O", 0.6098, 0.4781, 0.7334], ["O", 0.294, 0.8335, 0.8695], ["O", 0.7099, 0.7804, 0.7897], ["O", 0.0943, 0.0615, 0.7447], ["O", 0.124, 0.6342, 0.4623], ["O", 0.5876, 0.945, 0.9126], ["O", 0.3407, 0.915, 0.6655], ["O", 0.6336, 0.0187, 0.792], ["O", 0.8673, 0.3666, 0.8516], ["O", 0.3342, 0.2364, 0.5823], ["O", 0.5566, 0.6733, 0.9008], ["O", 0.3701, 0.8714, 0.5705], ["O", 0.5012, 0.3717, 0.9775], ["O", 0.7651, 0.7997, 0.5013], ["Zr", 0.4351, 0.26, 0.7423], ["O", 0.4808, 0.4248, 0.5879], ["Zr", 0.1315, 0.634, 0.5384], ["O", 0.6273, 0.3634, 0.6521], ["O", 0.9927, 0.7536, 0.5589], ["O", 0.2647, 0.9778, 0.9415], ["Zr", 0.2588, 0.7103, 0.8129], ["O", 0.6789, 0.9484, 0.693], ["Zr", 0.2842, 0.9652, 0.5295], ["Zr", 0.2072, 0.2747, 0.8081], ["Zr", 0.21, 0.9913, 0.8799], ["O", 0.8177, 0.193, 0.6696], ["O", 0.9649, 0.9657, 0.4968], ["O", 0.848, 0.0929, 0.8399], ["O", 0.8089, 0.8004, 0.6087], ["Zr", 0.4316, 0.2973, 0.6363], ["Zr", 0.7048, 0.1885, 0.8061], ["O", 0.1704, 0.0569, 0.5662], ["O", 0.1368, 0.1227, 0.8398], ["Zr", 0.4454, 0.5726, 0.7153], ["O", 0.1226, 0.664, 0.8607], ["O", 0.0399, 0.2632, 0.7747], ["O", 0.0275, 0.6317, 0.6682], ["Zr", 0.7156, 0.6277, 0.7528], ["O", 0.142, 0.6425, 0.9864], ["O", 0.1346, 0.6635, 0.7704], ["O", 0.2971, 0.3237, 0.8649], ["Zr", 0.6796, 0.7723, 0.6574], ["O", 0.2427, 0.6711, 0.5926], ["O", 0.5162, 0.8256, 0.8382], ["Zr", 0.1904, 0.4948, 0.8833], ["O", 0.9425, 0.8753, 0.7735], ["O", 0.0065, 0.2802, 0.5684], ["O", 0.3421, 0.5747, 0.853], ["O", 0.7209, 0.477, 0.9469], ["Zr", 0.9087, 0.6436, 0.6128], ["O", 0.8025, 0.5419, 0.5692], ["Zr", 0.7647, 0.9251, 0.7511], ["O", 0.8061, 0.8518, 0.8716], ["O", 0.5948, 0.6189, 0.9913], ["Zr", 0.4533, 0.8333, 0.9064], ["O", 0.142, 0.1021, 0.4639], ["Zr", 0.4694, 0.4765, 0.8194], ["Zr", 0.508, 0.5151, 0.9371], ["Zr", 0.8746, 0.4342, 0.9103], ["O", 0.6423, 0.1666, 0.871], ["O", 0.7686, 0.3388, 0.7771], ["O", 0.5216, 0.4144, 0.8831], ["Zr", 0.7286, 0.3352, 0.7088], ["O", 0.8524, 0.0951, 0.7554], ["O", 0.3215, 0.6398, 0.6722], ["Zr", 0.3698, 0.376, 0.5348], ["O", 0.048, 0.5344, 0.5882], ["O", 0.8194, 0.0214, 0.9517], ["O", 0.5776, 0.7024, 0.7102], ["O", 0.4117, 0.3977, 0.6935], ["Zr", 0.7463, 0.0175, 0.8941], ["O", 0.3019, 0.2561, 0.4917], ["Zr", 0.7336, 0.1694, 0.6119], ["O", 0.612, 0.2066, 0.7311], ["Zr", 0.0107, 0.7329, 0.7308], ["O", 0.1301, 0.8459, 0.7067], ["O", 0.3825, 0.1634, 0.6843], ["O", 0.8015, 0.0387, 0.575], ["O", 0.6326, 0.6249, 0.4646], ["O", 0.3136, 0.5133, 0.9426], ["O", 0.038, 0.503, 0.918], ["Zr", 0.6489, 0.4958, 0.6065], ["O", 0.8911, 0.5792, 0.7648], ["Zr", 0.9376, 0.4131, 0.7918], ["O", 0.4916, 0.4505, 0.4941], ["O", 0.5481, 0.8792, 0.6306], ["Zr", 0.2485, 0.9713, 0.7245], ["O", 0.4265, 0.7693, 0.967], ["O", 0.633, 0.5703, 0.8142], ["O", 0.9158, 0.3637, 0.7154], ["Zr", 0.8656, 0.8874, 0.5455], ["O", 0.8153, 0.7639, 0.7121], ["O", 0.9273, 0.2984, 0.9535], ["Zr", 0.6818, 0.7164, 0.8533], ["O", 0.557, 0.1434, 0.6263], ["O", 0.3401, 0.3925, 0.7772], ["Zr", 0.1478, 0.2107, 0.6009], ["Zr", 0.4647, 0.2267, 0.8778], ["O", 0.6343, 0.1605, 0.9821], ["O", 0.107, 0.1374, 0.9738], ["Zr", 0.97, 0.7489, 0.8851], ["Zr", 0.9961, 0.0349, 0.804], ["O", 0.3158, 0.1495, 0.7722], ["O", 0.4323, 0.1829, 0.9386], ["O", 0.1068, 0.4298, 0.8277], ["O", 0.6272, 0.1367, 0.4661], ["O", 0.05, 0.9123, 0.8591], ["O", 0.2818, 0.8842, 0.7844], ["O", 0.9839, 0.5061, 0.5014], ["O", 0.2254, 0.3798, 0.6333], ["O", 0.2287, 0.7975, 0.5001], ["O", 0.3836, 0.0629, 0.8558], ["O", 0.0852, 0.1627, 0.6592], ["Zr", 0.3909, 0.7733, 0.624], ["Zr", 0.9801, 0.1895, 0.7112], ["O", 0.8077, 0.3038, 0.4888], ["O", 0.9796, 0.7758, 0.9484], ["O", 0.4018, 0.6247, 0.7751], ["O", 0.8381, 0.6196, 0.8758], ["O", 0.7627, 0.5875, 0.652], ["O", 0.4276, 0.008, 0.4911], ["Zr", 0.884, 0.3852, 0.5412], ["Zr", 0.18, 0.552, 0.6392], ["O", 0.5256, 0.2832, 0.8092], ["O", 0.5465, 0.6509, 0.622], ["O", 0.7371, 0.3215, 0.5771]]}, "structure_after_r2scan": {"lattice_angstrom": [[10.99, 0.0, 0.0], [0.0, 10.99, 0.0], [0.0, 0.0, 30.557]], "sites_fractional": [["Si", 0.0181, 0.0118, 0.4517], ["Si", 0.2322, 0.2077, 0.4474], ["Si", 0.0175, 0.5186, 0.4485], ["Si", 0.2253, 0.732, 0.448], ["Si", 0.5164, 0.0363, 0.4501], ["Si", 0.7343, 0.2268, 0.45], ["Si", 0.5298, 0.517, 0.4508], ["Si", 0.7261, 0.7298, 0.4545], ["Ge", 0.1211, 0.3639, 0.4086], ["Si", 0.38, 0.1276, 0.4009], ["Ge", 0.1187, 0.8724, 0.4041], ["Si", 0.3808, 0.6261, 0.4093], ["Ge", 0.6273, 0.3715, 0.4057], ["Si", 0.8774, 0.1214, 0.4072], ["Ge", 0.6196, 0.8755, 0.4104], ["Si", 0.873, 0.6299, 0.4078], ["Si", 0.9956, 0.2471, 0.3602], ["Ge", 0.2517, 0.998, 0.3586], ["Si", 0.9952, 0.7469, 0.3592], ["Ge", 0.2518, 0.4986, 0.3623], ["Si", 0.5011, 0.2541, 0.3581], ["Ge", 0.7505, 0.9966, 0.3612], ["Si", 0.4981, 0.7513, 0.3614], ["Ge", 0.7533, 0.501, 0.36], ["Si", 0.1236, 0.1264, 0.3147], ["Si", 0.3764, 0.3736, 0.3147], ["Si", 0.1236, 0.6264, 0.3147], ["Si", 0.3764, 0.8736, 0.3147], ["Si", 0.6236, 0.1264, 0.3147], ["Si", 0.8764, 0.3736, 0.3147], ["Si", 0.6236, 0.6264, 0.3147], ["Si", 0.8764, 0.8736, 0.3147], ["Si", 0.9986, 0.0014, 0.2707], ["Si", 0.2514, 0.2486, 0.2707], ["Si", 0.9986, 0.5014, 0.2707], ["Si", 0.2514, 0.7486, 0.2707], ["Si", 0.4986, 0.0014, 0.2707], ["Si", 0.7514, 0.2486, 0.2707], ["Si", 0.4986, 0.5014, 0.2707], ["Si", 0.7514, 0.7486, 0.2707], ["Ge", 0.1236, 0.3736, 0.2258], ["Si", 0.3764, 0.1264, 0.2258], ["Ge", 0.1236, 0.8736, 0.2258], ["Si", 0.3764, 0.6264, 0.2258], ["Ge", 0.6236, 0.3736, 0.2258], ["Si", 0.8764, 0.1264, 0.2258], ["Ge", 0.6236, 0.8736, 0.2258], ["Si", 0.8764, 0.6264, 0.2258], ["Si", 0.9986, 0.2486, 0.1798], ["Ge", 0.2514, 0.0014, 0.1798], ["Si", 0.9986, 0.7486, 0.1798], ["Ge", 0.2514, 0.5014, 0.1798], ["Si", 0.4986, 0.2486, 0.1798], ["Ge", 0.7514, 0.0014, 0.1798], ["Si", 0.4986, 0.7486, 0.1798], ["Ge", 0.7514, 0.5014, 0.1798], ["Si", 0.1236, 0.1264, 0.1349], ["Si", 0.3764, 0.3736, 0.1349], ["Si", 0.1236, 0.6264, 0.1349], ["Si", 0.3764, 0.8736, 0.1349], ["Si", 0.6236, 0.1264, 0.1349], ["Si", 0.8764, 0.3736, 0.1349], ["Si", 0.6236, 0.6264, 0.1349], ["Si", 0.8764, 0.8736, 0.1349], ["Si", 0.997, 0.001, 0.0908], ["Si", 0.2531, 0.2503, 0.0882], ["Si", 0.9993, 0.4996, 0.0885], ["Si", 0.2437, 0.7555, 0.0907], ["Si", 0.4973, 0.9998, 0.0888], ["Si", 0.7504, 0.2533, 0.0929], ["Si", 0.5006, 0.4992, 0.0933], ["Si", 0.7551, 0.7479, 0.0892], ["Ge", 0.1244, 0.3723, 0.0412], ["Si", 0.3753, 0.1252, 0.0415], ["Ge", 0.1103, 0.8717, 0.0427], ["Si", 0.3749, 0.6275, 0.0519], ["Ge", 0.5978, 0.3472, 0.05], ["Si", 0.88, 0.1368, 0.0487], ["Ge", 0.6285, 0.8738, 0.044], ["Si", 0.8747, 0.6212, 0.041], ["Si", 0.0059, 0.2364, 0.9974], ["Ge", 0.2138, 0.0238, 0.9977], ["Si", 0.0237, 0.7198, 0.9963], ["Ge", 0.25, 0.5209, 0.9994], ["Si", 0.4995, 0.1958, 0.9849], ["Ge", 0.742, 0.0307, 0.003], ["Si", 0.5081, 0.7286, 0.0071], ["Ge", 0.7105, 0.497, 0.0072], ["O", 0.2448, 0.4736, 0.5307], ["Zr", 0.4463, 0.9365, 0.7991], ["Zr", 0.5066, 0.9815, 0.6722], ["O", 0.4439, 0.9355, 0.7331], ["O", 0.6184, 0.4479, 0.735], ["O", 0.2818, 0.7949, 0.8752], ["O", 0.714, 0.7546, 0.7923], ["O", 0.0948, 0.0319, 0.7442], ["O", 0.1268, 0.6208, 0.4615], ["O", 0.6132, 0.8706, 0.8856], ["O", 0.3389, 0.888, 0.6616], ["O", 0.6315, 0.981, 0.79], ["O", 0.8732, 0.348, 0.8547], ["O", 0.3388, 0.2126, 0.5817], ["O", 0.5424, 0.6423, 0.897], ["O", 0.3772, 0.8482, 0.5692], ["O", 0.4824, 0.3385, 0.9702], ["O", 0.7687, 0.7865, 0.5014], ["Zr", 0.4364, 0.2266, 0.7422], ["O", 0.4892, 0.3958, 0.588], ["Zr", 0.1338, 0.6144, 0.5363], ["O", 0.6334, 0.3339, 0.6528], ["O", 0.9972, 0.7333, 0.5592], ["O", 0.2359, 0.9694, 0.9429], ["Zr", 0.2765, 0.6838, 0.8109], ["O", 0.6791, 0.9172, 0.6925], ["Zr", 0.2914, 0.9446, 0.5291], ["Zr", 0.2107, 0.2413, 0.8093], ["Zr", 0.2073, 0.9608, 0.8806], ["O", 0.8213, 0.1629, 0.6705], ["O", 0.9685, 0.9534, 0.4971], ["O", 0.8537, 0.0627, 0.8379], ["O", 0.8105, 0.7761, 0.6094], ["Zr", 0.4355, 0.2687, 0.6357], ["Zr", 0.7005, 0.1513, 0.8039], ["O", 0.1754, 0.0312, 0.5672], ["O", 0.1375, 0.0879, 0.838], ["Zr", 0.4553, 0.5451, 0.7102], ["O", 0.1319, 0.6332, 0.8546], ["O", 0.0502, 0.2401, 0.772], ["O", 0.0301, 0.602, 0.6671], ["Zr", 0.7191, 0.599, 0.756], ["O", 0.1416, 0.6359, 0.9867], ["O", 0.15, 0.6337, 0.7668], ["O", 0.2983, 0.2822, 0.8673], ["Zr", 0.6827, 0.7406, 0.658], ["O", 0.243, 0.6498, 0.5916], ["O", 0.4654, 0.7747, 0.8261], ["Zr", 0.1907, 0.4729, 0.8822], ["O", 0.9474, 0.8389, 0.7724], ["O", 0.0149, 0.2593, 0.5682], ["O", 0.3449, 0.5351, 0.8502], ["O", 0.7103, 0.4554, 0.948], ["Zr", 0.9118, 0.6213, 0.6117], ["O", 0.8052, 0.5203, 0.5685], ["Zr", 0.7681, 0.892, 0.7498], ["O", 0.8309, 0.82, 0.8692], ["O", 0.5843, 0.607, 0.9883], ["Zr", 0.4497, 0.8012, 0.9002], ["O", 0.1387, 0.0974, 0.4641], ["Zr", 0.4788, 0.4434, 0.8174], ["Zr", 0.5095, 0.4833, 0.9346], ["Zr", 0.8704, 0.4231, 0.9117], ["O", 0.6421, 0.1239, 0.8693], ["O", 0.7748, 0.3018, 0.7794], ["O", 0.5245, 0.3791, 0.881], ["Zr", 0.7317, 0.3053, 0.71], ["O", 0.8555, 0.0595, 0.7543], ["O", 0.3216, 0.6122, 0.6709], ["Zr", 0.3747, 0.3583, 0.5341], ["O", 0.0494, 0.5111, 0.5865], ["O", 0.8048, 0.9943, 0.9506], ["O", 0.5868, 0.6753, 0.7133], ["O", 0.4187, 0.3666, 0.6939], ["Zr", 0.7594, 0.9831, 0.8896], ["O", 0.3038, 0.2427, 0.4914], ["Zr", 0.7389, 0.1446, 0.6126], ["O", 0.6154, 0.1747, 0.7324], ["Zr", 0.018, 0.6976, 0.7308], ["O", 0.1273, 0.8174, 0.704], ["O", 0.3855, 0.1335, 0.6837], ["O", 0.8096, 0.0162, 0.5766], ["O", 0.6314, 0.6187, 0.4656], ["O", 0.3123, 0.504, 0.9426], ["O", 0.0312, 0.5119, 0.9142], ["Zr", 0.6562, 0.4658, 0.6068], ["O", 0.8955, 0.5484, 0.7682], ["Zr", 0.9409, 0.3808, 0.793], ["O", 0.49, 0.4453, 0.4946], ["O", 0.5504, 0.8454, 0.6299], ["Zr", 0.2452, 0.9407, 0.7215], ["O", 0.443, 0.7914, 0.965], ["O", 0.6354, 0.5468, 0.8159], ["O", 0.9143, 0.3359, 0.716], ["Zr", 0.8729, 0.8684, 0.5452], ["O", 0.8179, 0.7313, 0.7131], ["O", 0.9332, 0.302, 0.9578], ["Zr", 0.6864, 0.7006, 0.8559], ["O", 0.5614, 0.1149, 0.6261], ["O", 0.3407, 0.3513, 0.7784], ["Zr", 0.1529, 0.1862, 0.6005], ["Zr", 0.4655, 0.1908, 0.8796], ["O", 0.6396, 0.1478, 0.9857], ["O", 0.1028, 0.1361, 0.9795], ["Zr", 0.9808, 0.7092, 0.8859], ["Zr", 0.0011, 0.9946, 0.8034], ["O", 0.3256, 0.1099, 0.774], ["O", 0.4483, 0.1316, 0.9392], ["O", 0.1081, 0.3917, 0.8306], ["O", 0.6262, 0.1307, 0.4666], ["O", 0.0538, 0.8771, 0.8578], ["O", 0.2693, 0.8611, 0.7834], ["O", 0.9877, 0.4911, 0.5005], ["O", 0.2327, 0.3542, 0.6331], ["O", 0.2336, 0.7795, 0.4999], ["O", 0.3897, 0.0174, 0.8592], ["O", 0.0908, 0.139, 0.6596], ["Zr", 0.3904, 0.7457, 0.6222], ["Zr", 0.9833, 0.1607, 0.7111], ["O", 0.809, 0.2898, 0.4902], ["O", 0.9786, 0.7619, 0.9478], ["O", 0.4053, 0.5801, 0.7704], ["O", 0.8269, 0.5964, 0.88], ["O", 0.7684, 0.5603, 0.651], ["O", 0.432, 0.9952, 0.4912], ["Zr", 0.8932, 0.3668, 0.541], ["Zr", 0.1816, 0.5258, 0.6373], ["O", 0.5294, 0.2491, 0.8086], ["O", 0.5459, 0.6153, 0.6279], ["O", 0.751, 0.2995, 0.5795]]}, "definitions": "The barrier for holes is the channel's valence edge less the insulator's, and that for electrons is the insulator's conduction edge less the channel's. By our own rule, the glass's valence edge passes over one filled level for every 20 anions, which in oxides usually puts it 0.2 to 0.7 eV under the highest, and with nitrogen can put it further. Its conduction edge passes over up to as many empty levels that are spread over fewer than ten atoms.", "notes_on_the_results": {"why_null": "On silicon, melts by this potential put the conduction edges of Al₂O₃, AlN and ZrO₂ 0.9 to 1.7 eV below those from internal photoemission. Si₃Ge wasn't compared, but its faces are mostly silicon, so its barriers are left null too where the cations are mostly Al or mostly Zr."}, "run_times": ["r²SCAN and HSE06 on the channel's crystal in our DFT code (8 atoms): 120 s on 16 vCPUs (Intel Xeon).", "melt, quench and vibrations of the glass with PET-MAD, 6 runs (99 atoms): 888 to 1,535 s each on 4 vCPUs (AMD EPYC, Intel Xeon).", "r²SCAN relaxation of the glass in our DFT code, 6 runs (99 atoms): 70 to 394 s each on 16 vCPUs (AMD EPYC, Intel Xeon).", "levels of the glass in our DFT code, once with HSE06 and twice with dielectric-dependent PBE0, 6 runs (99 atoms): 195 to 486 s each on 16 vCPUs (AMD EPYC, Intel Xeon).", "melt and quench of the insulator on the channel with PET-MAD, 10 runs (218 atoms): 544 to 1,538 s each on 16 vCPUs (AMD EPYC, Intel Xeon).", "r²SCAN relaxation of the stack in our DFT code, 10 runs (218 atoms): 156 to 1,355 s each on 16 vCPUs (AMD EPYC, Intel Xeon)."]}